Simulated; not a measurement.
{"formula": "BaMn2P2", "space_group": "I4/mmm", "property": "the elastic constants, and the bulk, shear and Young's moduli", "method": {"name": "small strains, starting from the crystal as relaxed in PBE", "program": "our DFT code", "run_in": "PBE", "as_run": ["Our DFT code strained the relaxed crystal, in PBE."], "in_general": "The cell is strained slightly along each independent direction, its atoms are relaxed, and the elastic constants are read from the stresses, in the ground state's own method and magnetic order. The moduli are Hill's means for a dense polycrystal at 0 K. They say how a perfect crystal gives at first, and nothing of when it yields or breaks. Our DFT code, VASP or ABINIT gives the forces and stresses, and our own scripts fit the constants to them. Outside our DFT code they also relax the atoms, and they correct VASP's stress for its cutoff."}, "notes": ["Our DFT code strained the relaxed crystal, in PBE."], "structure": {"cell": {"a": 3.946, "c": 12.84}, "sites": [["Ba", "2a", 0, 0, 0], ["Mn", "4d", 0, 0.5, 0.25], ["P", "4e", 0, 0, 0.351]], "relaxed_in": "PBE", "starting_structure": "a measured one from the Crystallography Open Database"}, "values": {"bulk_modulus_in_GPa": 54, "shear_modulus_in_GPa": 38, "Young's_modulus_in_GPa": 93}, "notes_on_the_results": {"notes": ["Elastic constants in GPa (atoms relaxed under strains of about 2%, x along a and y in the plane of a and b): C₁₁ = 117, C₁₂ = 21.8, C₁₃ = 30.7, C₃₃ = 87.5, C₄₄ = 34.4, C₆₆ = 47.1.", "A polycrystal, by Hill's mean: bulk modulus 53.9 GPa, shear modulus 38.4 GPa, Young's modulus 93.1 GPa, Poisson's ratio 0.21."]}, "run_times": {"this_calculation": ["Our DFT code, PBE relaxation in a fixed cell for the elastic constants, 5 runs (5 atoms, 17×17×17 k-mesh, spin-polarised): from 61 s (3 steps) to 3.8 min (5 steps) on 16 vCPUs, summing to 11 min."]}}